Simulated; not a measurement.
{"formula": "La2CoIr3Si4", "space_group": "P-4m2", "property": "Mössbauer parameters", "of": {"nucleus": "193Ir"}, "method": {"name": "r²SCAN", "program": "dft", "known_error": "These runs use the DFT code's usual PAW data, as the ground state did."}, "notes": ["The hyperfine field rests on the calculated magnetic order, leaves out its orbital and dipolar parts, which can be as large, and isn't given as a value. It has hardly been tested at this nucleus, and may be several times off.", "Spin–orbit coupling is left out, which can move the gradients at and beside Ir. In our tests it moved some heavy elements' by next to nothing, and Bi's in Bi₂Se₃ by over half.", "The gradients are those of the magnetic state, whose order, uneven filling of the orbitals or slight distortion can give a site a gradient or an asymmetry that the structure's symmetry forbids.", "The remaining notes are on the crystal's structure and ground state.", "r²SCAN puts the magnetic metals Cr, Fe and Co too low in energy beside many of their compounds, so one that has been made can seem unstable, most of all where that element is among its competing phases.", "r²SCAN can give a metal moments that are too large, or that the real one lacks, and can choose the wrong order."], "values": {"sites": {"Ir1": {"isomer_shift_mm_per_s": 0.71, "quadrupole_splitting_mm_per_s": 2.65, "Vzz_1e21_V_per_m2": 17.2, "asymmetry": 0, "Vzz_axis": "along c", "contact_hyperfine_field_T": null}, "Ir2": {"isomer_shift_mm_per_s": 1.24, "quadrupole_splitting_mm_per_s": -0.63, "Vzz_1e21_V_per_m2": -3.96, "asymmetry": 0.45, "Vzz_axis": "along c (towards a neighbouring Si)", "contact_hyperfine_field_T": null}}, "mean_isomer_shift_mm_per_s": 1.06}, "structure": {"cell": {"a": 4.214, "c": 9.779}, "sites": [["La", "2g", 0, 0.5, 0.2497], ["Co", "1a", 0, 0, 0], ["Ir", "1b", 0.5, 0.5, 0], ["Ir", "2g", 0, 0.5, 0.6268], ["Si", "1c", 0.5, 0.5, 0.5], ["Si", "1d", 0, 0, 0.5], ["Si", "2g", 0, 0.5, 0.8801]], "relaxed_in": "r²SCAN", "starting_structure": "a calculated one from the Alexandria database"}, "ground_state": {"method": "r²SCAN", "program": "dft", "energy_above_hull_meV_per_atom": 49, "magnetic_order": "antiferromagnetic"}, "notes_on_the_results": {"notes": ["The parameters are for atoms at rest. Velocities are for the γ ray of 73 keV. The splitting has the sign of eQVzz, for the ground level's tabulated quadrupole moment Q of +751 mb (Stone, IAEA, INDC(NDS)-0833, 2021). A site's number counts its element's sites in the structure's order.", "At Ir1 the calculation gives a contact hyperfine field of zero.", "At Ir2 the calculation gives a contact hyperfine field of zero.", "By Löwdin's projections in the DFT code, Ir1's d orbitals hold 8.12 electrons, and dxy + dx²−y² − (dxz + dyz)/2 − dz² is −0.20, with z along the axis of Vzz; Ir2's d orbitals hold 8.11 electrons, and dxy + dx²−y² − (dxz + dyz)/2 − dz² is −0.04, with z along the axis of Vzz. These counts move charge from anions to cations, so they compare only between sites with like neighbours, and to about 0.03 electron. A positive imbalance makes Vzz more positive, but uneven p orbitals, which aren't counted, often outweigh it.", "The isomer shift is against Ir metal, from the density at the nucleus by a straight line that is fitted to the measured shifts of 7 sites. So few sites make the known error itself unsure, and five of them are complex ions, which we calculated in salts of our own choice.", "The remaining notes are on the crystal's structure and ground state.", "Another structure of this formula, one built by analogy with a form of Nd₂Fe₃CoSi₄, in space group P-4m2 too but with its atoms arranged differently, lies 49 meV per atom below the crystal."]}, "run_times": {"this_property": ["r²SCAN single point with electric field gradients (20 atoms, 576 k-points, spin-polarised): 2.3 min on 16 vCPUs (AMD EPYC).", "r²SCAN single point with electric field gradients on a coarser k-mesh as a check (20 atoms, 294 k-points, spin-polarised): 8.2 min on 4 vCPUs (Intel Xeon).", "r²SCAN single point (20 atoms, 288 k-points, spin-polarised): 1.9 min on 16 vCPUs (AMD EPYC).", "Together these used 99 vCPU-minutes."]}}